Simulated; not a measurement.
{"material": "amorphous SiO₂/largely crystalline HfO₂ with an oxide layer of 75% La and 25% P", "family": "dipole layers between amorphous silica and largely crystalline hafnia", "design": {"dopant": "La", "codopant": "P", "share": 25}, "added_cations_1e14_per_cm2": {"La": 5.44, "P": 1.81}, "method": "Learned potentials made this structure. NEP89 quenched the two films, and PET-MAD relaxed them, and then, with every mass set to 25 u, melted the middle of the stack at 5000 K, held it at 3200 K for 4.5 ps, cooled it to 1400 K in 9 ps and then to 100 K, and relaxed it. r²SCAN at 500 eV (PAW, Γ point, dipole correction) then relaxed it for up to 12 steps, towards 0.12 eV/Å. Atoms tagged 0 stayed where the potentials put them, and those tagged 2 moved as one body. The undoped stacks' and crystalline oxides' values were calculated beforehand in the DFT code, with the same PAW files. A threshold shift is the vacuum step of a blank, which is the same stack with a layer of HfO₂, less this stack's. In trials with P alone, no chain of bonds joined the silica to the hafnia in 3 of 16 cells. The shift of such a cell is that of two separate faces with the oxide between them, and not of a bonded gate stack.", "check_against_measurements": "This method missed its check: for six elements, differences between mean shifts were 0.32 V off, where 0.25 was allowed and predicting no change gives 0.44. That supports a large change's direction, and not its size. The other quantities are unchecked. No measured shift was compared for P.", "limits": "There is no silicon channel, gate metal or fixed charge, and the layer was put at the interface by hand. The potentials have no explicit long-range electrostatics. PET-MAD's energies favour large dipoles more than r²SCAN's do, so it probably exaggerates differences between layers. The slab's free faces can set its gap. The melt's height is fixed by an assumed volume for each oxide, which the added thickness mostly repeats.", "note": "This is one small glass. Its step scatters from glass to glass by 0.6 to 1.2 V, depending on the layer, so only the mean of many is a prediction. A state's shares are as the DFT code divides it among the atoms, and another division would give other shares.", "zero_of_the_shifts": "The blank only adds HfO₂ to HfO₂, which should shift nothing, yet its vacuum step lies 0.26 ± 0.05 V from that of the stack with no layer, for an unknown cause. So the zero of these shifts is unsure by about that much, and those from the blank were mostly more negative than the measured ones.", "threshold_shift_of_all_cells_V": {"mean": -0.515, "standard_error": 0.074, "cells": 128, "mean_from_the_stack_with_no_layer": -0.25}, "r2SCAN": {"vacuum_step_hafnia_less_silica_eV": -1.761, "slab_gap_eV": 3.608, "highest_filled_state_shares": {"O": 0.86, "Si": 0.02, "Hf": 0.0, "La": 0.12, "P": 0.0}, "lowest_empty_state_shares": {"O": 0.38, "Si": 0.0, "Hf": 0.41, "La": 0.2, "P": 0.0}, "threshold_shift_V": -0.08, "largest_force_left_eV_per_angstrom": 0.117, "dopants": {"La": {"effective_coordination_number": 5.25, "oxygen_bond_angstrom": 2.425, "share_of_its_oxygens_on_Si": 0.28, "share_of_its_oxygens_on_Hf": 0.66}, "P": {"effective_coordination_number": 3.96, "oxygen_bond_angstrom": 1.534, "share_of_its_oxygens_on_Si": 0.0, "share_of_its_oxygens_on_Hf": 0.75}}, "Si_O_Si_bridges": 44, "oxygens_on_one_Si": 8, "O_O_bonds": 0}, "structure_from_the_learned_potentials": {"cell_angstrom": [10.5, 10.5, 30.0], "elements": "O Si O Si O O Si Si O Si O Si O O O O Si O O O O Si Si O O O Si O O O O O Si O O O O Si O O O O Si O O Si Si Si O O O Si O O Si O O O O O O Si Si O O O O O Si Si Si Si O Hf O O Hf O O O Hf Hf O O O Hf O Hf O Hf O O Hf O O O O Hf O O O O O Hf Hf O O Hf Hf O O Hf Hf O Hf O O Hf O O O O O O O O Hf O Hf O Hf O O O O O O Hf O O O Hf Hf Hf O O O La O La O O La P O La P O La O La O O O O O", "tags": "0011100001111100010101111001100101010111011010111111001101100000000000111122222221121211112122221211111121212222222221211112222111221212111121111111111111111111111111", "positions_angstrom": [[10.264, 2.8, 5.566], [2.263, 7.018, 7.111], [5.375, 4.346, 18.652], [7.422, 0.251, 12.291], [3.548, 6.437, 11.083], [3.798, 2.827, 8.356], [10.419, 5.594, 7.606], [8.931, 3.667, 6.075], [3.517, 6.931, 6.108], [5.67, 6.646, 13.482], [5.393, 1.647, 10.108], [4.008, 2.506, 9.971], [7.72, 4.171, 11.567], [4.927, 9.506, 10.745], [2.628, 7.058, 8.691], [5.298, 7.05, 7.931], [6.586, 6.3, 8.524], [8.18, 9.616, 13.134], [7.691, 7.498, 8.589], [8.766, 6.468, 10.708], [1.378, 5.684, 6.927], [8.924, 9.029, 14.469], [4.728, 9.522, 12.36], [9.177, 2.534, 10.108], [0.852, 0.144, 11.237], [4.754, 1.205, 6.414], [3.985, 2.627, 6.751], [7.285, 10.432, 10.696], [9.719, 10.269, 15.16], [5.816, 10.239, 8.385], [1.142, 0.468, 6.196], [5.014, 8.113, 13.111], [9.658, 3.0, 8.636], [3.24, 10.092, 12.584], [2.437, 2.69, 6.203], [4.828, 5.355, 12.979], [10.167, 6.987, 8.383], [7.403, 5.702, 11.249], [4.079, 3.854, 10.858], [5.851, 0.162, 12.925], [7.506, 3.908, 5.289], [1.791, 8.41, 10.691], [5.848, 0.093, 9.946], [3.308, 9.922, 7.506], [10.039, 3.566, 12.553], [5.055, 7.336, 6.344], [0.72, 9.481, 10.122], [9.08, 7.494, 9.452], [6.344, 5.782, 10.035], [8.09, 1.708, 12.408], [9.706, 8.831, 10.108], [3.625, 5.029, 11.919], [1.452, 8.335, 6.602], [1.031, 9.946, 8.603], [2.258, 6.915, 10.231], [2.896, 1.531, 10.644], [5.306, 8.948, 6.12], [1.072, 5.931, 10.553], [7.054, 6.531, 12.594], [5.923, 6.235, 5.479], [10.247, 4.506, 8.788], [1.723, 9.815, 7.181], [6.281, 4.722, 6.05], [6.855, 5.044, 7.539], [4.933, 3.802, 6.122], [8.547, 2.899, 7.458], [9.44, 5.187, 6.385], [0.447, 2.175, 8.051], [0.943, 2.064, 6.482], [4.836, 10.209, 7.079], [2.221, 0.749, 11.924], [8.843, 2.972, 11.674], [0.699, 5.164, 21.052], [0.27, 9.114, 19.48], [0.586, 6.402, 24.648], [0.581, 8.844, 24.71], [9.336, 2.456, 24.287], [2.332, 6.451, 22.689], [4.082, 6.401, 24.646], [2.333, 1.204, 22.705], [2.332, 7.697, 24.278], [3.947, 2.802, 17.974], [8.643, 2.414, 17.682], [9.333, 9.176, 22.896], [0.476, 5.494, 14.684], [5.835, 2.456, 24.287], [0.488, 1.383, 17.07], [5.741, 0.663, 20.071], [5.223, 1.321, 18.212], [2.375, 6.123, 20.62], [5.83, 6.455, 22.688], [2.028, 10.2, 18.958], [0.585, 5.038, 23.171], [2.333, 3.922, 22.89], [7.584, 8.844, 24.711], [0.584, 3.6, 24.706], [7.104, 2.282, 20.376], [9.333, 7.7, 24.28], [5.042, 3.482, 16.318], [1.958, 4.215, 16.945], [10.0, 2.903, 19.979], [7.508, 5.132, 20.881], [4.062, 10.414, 20.998], [9.427, 5.518, 20.192], [4.083, 10.29, 23.187], [0.556, 0.134, 21.032], [9.336, 6.452, 22.692], [0.322, 3.12, 18.113], [7.585, 10.292, 23.19], [5.835, 3.926, 22.892], [7.585, 1.158, 24.664], [2.334, 2.453, 24.288], [0.583, 10.29, 23.188], [9.337, 3.922, 22.888], [7.587, 5.038, 23.169], [0.587, 1.156, 24.664], [4.082, 8.842, 24.708], [8.941, 1.378, 20.618], [4.085, 1.156, 24.663], [9.236, 0.085, 19.157], [4.203, 5.211, 21.09], [4.708, 9.537, 16.186], [7.45, 10.265, 21.083], [5.835, 9.18, 22.9], [7.587, 3.601, 24.702], [5.834, 1.208, 22.705], [5.833, 7.698, 24.278], [10.009, 5.06, 18.403], [6.325, 8.778, 16.967], [7.271, 0.06, 16.828], [4.083, 5.038, 23.171], [2.332, 9.176, 22.896], [3.255, 1.576, 16.461], [9.334, 1.202, 22.706], [1.598, 7.802, 20.179], [7.582, 6.403, 24.642], [3.79, 5.945, 16.593], [2.413, 1.0, 20.45], [9.19, 7.48, 19.88], [4.356, 2.394, 20.328], [4.083, 3.599, 24.704], [5.763, 5.351, 16.752], [9.276, 0.268, 17.049], [5.726, 3.894, 20.498], [9.892, 7.809, 14.096], [6.447, 6.943, 17.933], [9.892, 3.656, 16.081], [6.856, 7.832, 20.387], [5.955, 6.482, 15.062], [0.102, 6.019, 12.54], [2.322, 4.693, 12.778], [1.51, 6.804, 17.058], [5.586, 1.261, 15.619], [8.425, 3.264, 16.382], [7.719, 2.445, 15.34], [9.792, 6.478, 16.203], [2.47, 5.666, 17.287], [7.723, 4.624, 16.637], [2.224, 10.138, 16.625], [7.935, 8.361, 15.638], [1.293, 3.344, 14.43], [2.101, 2.498, 19.069], [10.448, 9.077, 17.511], [2.783, 5.477, 18.793], [6.035, 9.362, 19.009], [1.904, 1.606, 13.21]]}, "structure_after_r2SCAN": {"cell_angstrom": [10.5, 10.5, 30.0], "elements": "O Si O Si O O Si Si O Si O Si O O O O Si O O O O Si Si O O O Si O O O O O Si O O O O Si O O O O Si O O Si Si Si O O O Si O O Si O O O O O O Si Si O O O O O Si Si Si Si O Hf O O Hf O O O Hf Hf O O O Hf O Hf O Hf O O Hf O O O O Hf O O O O O Hf Hf O O Hf Hf O O Hf Hf O Hf O O Hf O O O O O O O O Hf O Hf O Hf O O O O O O Hf O O O Hf Hf Hf O O O La O La O O La P O La P O La O La O O O O O", "tags": "0011100001111100010101111001100101010111011010111111001101100000000000111122222221121211112122221211111121212222222221211112222111221212111121111111111111111111111111", "positions_angstrom": [[10.264, 2.8, 5.566], [2.263, 7.018, 7.111], [5.192, 4.492, 18.385], [7.402, 0.314, 12.192], [3.557, 6.496, 11.116], [3.798, 2.827, 8.356], [10.419, 5.594, 7.606], [8.931, 3.667, 6.075], [3.517, 6.931, 6.108], [5.672, 6.759, 13.401], [5.36, 1.692, 10.107], [3.984, 2.559, 9.976], [7.704, 4.196, 11.564], [4.899, 9.562, 10.673], [2.628, 7.058, 8.691], [5.298, 7.05, 7.931], [6.586, 6.3, 8.524], [8.12, 9.595, 12.933], [7.691, 7.498, 8.589], [8.795, 6.47, 10.688], [1.378, 5.684, 6.927], [8.93, 9.123, 14.256], [4.715, 9.59, 12.276], [9.159, 2.538, 10.097], [0.852, 0.127, 11.208], [4.754, 1.205, 6.414], [3.985, 2.627, 6.751], [7.281, 10.514, 10.604], [9.689, 10.433, 14.848], [5.816, 10.239, 8.385], [1.142, 0.468, 6.196], [5.006, 8.182, 12.984], [9.658, 3.0, 8.636], [3.218, 10.104, 12.527], [2.437, 2.69, 6.203], [4.865, 5.42, 12.978], [10.167, 6.987, 8.383], [7.422, 5.73, 11.242], [4.123, 3.924, 10.83], [5.828, 0.243, 12.828], [7.506, 3.908, 5.289], [1.648, 8.3, 10.711], [5.828, 0.157, 9.91], [3.308, 9.922, 7.506], [10.048, 3.62, 12.481], [5.055, 7.336, 6.344], [0.684, 9.462, 10.104], [9.072, 7.51, 9.432], [6.347, 5.813, 10.045], [8.1, 1.74, 12.382], [9.651, 8.873, 10.066], [3.659, 5.064, 11.915], [1.452, 8.335, 6.602], [1.031, 9.946, 8.603], [2.266, 6.863, 10.213], [2.86, 1.638, 10.715], [5.306, 8.948, 6.12], [1.188, 5.752, 10.475], [7.084, 6.581, 12.58], [5.923, 6.235, 5.479], [10.247, 4.506, 8.788], [1.723, 9.815, 7.181], [6.281, 4.722, 6.05], [6.855, 5.044, 7.539], [4.933, 3.802, 6.122], [8.547, 2.899, 7.458], [9.44, 5.187, 6.385], [0.447, 2.175, 8.051], [0.943, 2.064, 6.482], [4.836, 10.209, 7.079], [2.18, 0.766, 11.926], [8.835, 3.008, 11.646], [0.508, 5.303, 20.721], [0.119, 9.248, 19.11], [0.389, 6.543, 24.31], [0.384, 8.985, 24.372], [9.138, 2.597, 23.949], [2.134, 6.592, 22.351], [3.884, 6.542, 24.308], [2.136, 1.345, 22.367], [2.135, 7.838, 23.94], [3.712, 2.968, 17.698], [8.401, 2.523, 17.378], [9.135, 9.317, 22.558], [0.443, 5.579, 14.548], [5.638, 2.597, 23.949], [0.254, 1.562, 16.723], [5.539, 0.795, 19.698], [5.022, 1.5, 17.865], [2.188, 6.255, 20.291], [5.632, 6.596, 22.35], [1.828, 10.358, 18.598], [0.388, 5.179, 22.833], [2.136, 4.063, 22.552], [7.386, 8.985, 24.373], [0.386, 3.741, 24.368], [6.904, 2.395, 20.03], [9.135, 7.841, 23.942], [4.789, 3.671, 16.05], [1.756, 4.354, 16.707], [9.766, 3.02, 19.681], [7.309, 5.254, 20.568], [3.875, 10.531, 20.655], [9.223, 5.661, 19.898], [3.886, 10.431, 22.849], [0.357, 0.25, 20.695], [9.138, 6.593, 22.354], [0.095, 3.254, 17.837], [7.387, 10.433, 22.852], [5.637, 4.067, 22.554], [7.387, 1.299, 24.326], [2.136, 2.594, 23.95], [0.386, 10.431, 22.85], [9.14, 4.063, 22.55], [7.389, 5.179, 22.831], [0.389, 1.298, 24.326], [3.884, 8.983, 24.37], [8.738, 1.468, 20.274], [3.887, 1.297, 24.325], [9.054, 0.2, 18.792], [4.006, 5.328, 20.774], [4.508, 9.67, 15.846], [7.25, 10.398, 20.74], [5.637, 9.321, 22.562], [7.389, 3.742, 24.364], [5.636, 1.349, 22.367], [5.635, 7.839, 23.94], [9.809, 5.19, 18.124], [6.13, 8.883, 16.579], [7.056, 0.188, 16.4], [3.886, 5.179, 22.833], [2.135, 9.318, 22.558], [3.006, 1.771, 16.179], [9.137, 1.344, 22.368], [1.435, 7.931, 19.828], [7.384, 6.544, 24.304], [3.568, 6.105, 16.257], [2.215, 1.114, 20.108], [9.006, 7.611, 19.531], [4.145, 2.517, 19.988], [3.885, 3.74, 24.366], [5.542, 5.488, 16.558], [9.062, 0.397, 16.705], [5.54, 3.997, 20.21], [9.926, 7.926, 13.912], [6.211, 7.108, 17.726], [9.638, 3.825, 15.81], [6.646, 7.965, 19.982], [5.893, 6.799, 15.002], [0.2, 6.112, 12.436], [2.379, 4.668, 12.776], [1.311, 6.943, 16.876], [5.347, 1.442, 15.323], [8.183, 3.414, 16.111], [7.471, 2.643, 15.045], [9.624, 6.559, 15.982], [2.286, 5.81, 17.01], [7.483, 4.762, 16.42], [1.964, 10.3, 16.163], [7.966, 8.505, 15.469], [1.174, 3.365, 14.336], [1.865, 2.635, 18.785], [10.305, 9.226, 17.155], [2.68, 5.583, 18.494], [5.87, 9.548, 18.602], [1.821, 1.482, 13.294]]}, "run_times": ["melt and quench of 2 cells with the learned potential PET-MAD, 64 runs (166 atoms): 2,518 to 6,995 s each on 4 vCPUs (AMD EPYC, Intel Xeon).", "r²SCAN relaxation, 128 runs (166 atoms): 120 to 967 s each on 16 vCPUs (AMD EPYC, Intel Xeon).", "HSE06 single point, 4 runs (166 atoms): 465 to 1,938 s each on 16 vCPUs (AMD EPYC, Intel Xeon)."]}